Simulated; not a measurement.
{"formula": "TlPuF4", "space_group": "P4/mmm", "property": "band gap", "method": {"name": "HSE06, without phonons or spin–orbit coupling", "program": "dft", "known_error": "We have no test on such magnets, and in our tests on four magnetic dioxides of actinides HSE06 missed the measured gap by 0.3 eV on average."}, "notes": ["Whether the gap is direct is judged in the zone of the magnetic cell, which is twice as large as the crystal's primitive cell and folds its bands.", "Spin–orbit coupling, which is left out, may narrow this gap.", "In our tests on 202 insulators with thallium, it took 0.15 eV off the gap in the median, and up to 1.0.", "HSE06 with spin–orbit coupling isn't set up here for magnets.", "The remaining notes are on the crystal's structure and ground state.", "A partly filled 5f shell has several states in r²SCAN, and a calculation can end in one that is up to 0.1 eV per atom above the lowest, with another gap and another ranking of the magnetic orders.", "r²SCAN puts the filled 5f levels of plutonium too high and the empty ones too low, so the real gap may be much wider than r²SCAN's, as it was by 1.5 to 2 eV in our tests of three dioxides.", "The ground state's two gaps alone don't show whether spin–orbit coupling has inverted the bands.", "r²SCAN can choose the wrong magnetic order, or give one to a crystal that really has none."], "caution": "Some of these results are doubtful; see the notes after them.", "structure": {"cell": {"a": 4.018, "c": 6.609}, "sites": [["Tl", "1a", 0, 0, 0], ["Pu", "1d", 0.5, 0.5, 0.5], ["F", "4i", 0, 0.5, 0.3012]], "relaxed_in": "r²SCAN", "starting_structure": "a calculated one, made by putting other elements into a structure from the Materials Project or the Crystallography Open Database and relaxing it with the learned potential PET-OMat"}, "values": {"band_gap_eV": 2.74, "gap_type": "indirect, but nearly direct", "least_direct_gap_eV": 2.75, "band_gap_with_spin_orbit_eV": null}, "ground_state": {"method": "r²SCAN", "program": "dft", "energy_above_hull_meV_per_atom": 35, "band_gap_eV": 0.83, "band_gap_with_spin_orbit_eV": 0.52, "magnetic_order": "antiferromagnetic"}, "notes_on_the_results": {"notes": ["HSE06's state is the lower of two that were found with the d or f orbitals filled differently, by 2 meV per atom.", "The remaining notes are on the crystal's structure and ground state.", "The ground state's moments on plutonium are the spins alone, without the orbital moments that spin–orbit coupling brings. The real moments on plutonium, and their order, may be quite different, or they may vanish.", "In its magnetic order, a distortion strains the crystal by up to 0.9%, which is averaged out in the structure that is given.", "A run with spin–orbit coupling can settle in several states, so it was started both afresh and from the saved density of a run without the coupling. The start from the density gives the values with the coupling, since it ended 169 meV per Pu atom below the fresh start, which had no gap, or one under 0.05 eV. These starts can't rule out a still lower state. Each run that read the density was on the DFT code, and its time includes a repeat of the run that saved it."]}, "run_times": {"this_property": ["HSE06 single point, 2 runs (12 atoms, 32 k-points, spin-polarised): 90 s to 2.0 min each on 16 vCPUs.", "PBEsol+U single point, 2 runs (12 atoms, 18 k-points, spin-polarised): 9 to 17 s each on 4 vCPUs (Intel Xeon).", "PBEsol+U search for the lowest filling of the orbitals (12 atoms, 18 k-points, spin-polarised, light settings): 1.9 min on 4 vCPUs (Intel Xeon).", "Together these used 65 vCPU-minutes."]}}